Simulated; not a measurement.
{"material": "amorphous Al₀.₈Si₀.₂O₁.₆ on SiGe", "family": "amorphous insulators on silicon, germanium and other cubic channels", "design": {"channel": "SiGe", "host": "Al", "guest": "Si", "share": 0.2, "nitrogen": 0}, "what": "band alignment of amorphous Al₀.₈Si₀.₂O₁.₆ and SiGe(001), as the mean of 10 stacks", "method": "A stack is periodic, with two abrupt interfaces on SiGe(001), and has no native oxide, interlayer or hydrogen. No fixed charge is added. The insulator has just enough extra anions to take the electrons of the faces' cut bonds. The channel is an unstrained, ordered cell of eight atoms, and not a random alloy. The insulator was melted and quenched between the faces by the learned potential PET-MAD, with every mass set to 25 u, under restraints that keep the channel whole, its back bonds free of anions, the anions apart and the film unpolarised. Then r²SCAN relaxed it for up to about eight steps at one k-point, with the channel's inner planes held, and lined up the two sides by the potentials at their atoms. The insulator's edges are medians over 6 cells of the glass alone, which PET-MAD quenched and r²SCAN relaxed. They are from PBE0 with 1/ε∞ of exact exchange, in one snapshot of PET-MAD's zero-point and 300 K vibrations. The channel's edges are HSE06's at r²SCAN's lattice, with the valence edge raised as spin–orbit coupling raises r²SCAN's. The code is our DFT code, but for the channel's lattice and spin–orbit shift and the glass's ε∞, which are VASP's. VASP is version 6.6.1, in our patched build r9 for the channel, and our patched build r10 for the permittivity. Stacks and cells of the glass are tested by their structures, with limits of our own, and those that fail are left out of the means. A stack fails if no chain of bonds leads through its insulator, if it holds a molecule of N₂, or if it partly crystallised. A cell of the glass fails for either of the last two reasons, and also counts as partly crystallised if neighbouring cations' bond-order vectors q₆ overlap by over 0.5 on average. One with a bond between two anions is also run in r²SCAN on 2×2×2 k-points, and fails unless it has a gap of at least 0.5 eV there. Any that fail several tests are counted under only one. The method's own check against measurements was made without these tests. PET-MAD gives forces in two ways, as the gradient of its energy and by a quicker direct prediction, which needn't agree with it. The glass alone was quenched with the gradient. The stacks, and the glasses in the method's own check against measurements, were quenched with the direct forces. On average, the middles of the stacks' films are 92% as dense as the glass. In 1 of the 10 stacks that count, the potential bends inside the channel as if that had lost electrons to the film. The optical permittivity is from r²SCAN in VASP.", "check_against_measurements": {"summary": "This method failed its check, against internal photoemission from one group on 12 channels and photoemission from seven groups on silicon. Between channels, a change in the insulator's conduction edge over the channel's valence edge was 0.68 eV off (root mean square), where 0.5 was allowed and predicting no change gives 0.70. A change of insulator was 0.69 eV off for electrons, against 0.64, and 0.87 for holes, against 0.92. Without silica, both were about twice as far off as predicting no change. Against internal photoemission, the conduction edges of insulators other than silica lay 0.5 eV too low on silicon, on average, and 0.5 eV too high on germanium. Barriers for holes were 0.7 eV too high on average, and Al₂O₃'s and HfO₂'s on silicon 0.9 to 2.3 eV too high. Nine of the alloy channels weren't compared, SiGe among them. The channel's gap, which the barrier for electrons subtracts, is unchecked, as are the density, the permittivity and the bonds.", "properties": {}}, "caveats": ["The potential feels no long-range field, and it sets where the ions near the interface end up, and so the interface's dipole. Melting eight pairs again in r²SCAN moved their mean barriers by up to 0.7 eV, and the standard errors leave that out.", "A stack has a gap if r²SCAN gives it over 0.3 eV at its one k-point. The others are averaged in, and the mean is unsound if they are the majority.", "By our own rule, a cell is partly crystallised if its cations' strongest Bragg peak is over half a perfect crystal's. Glassy ones have 0.15 to 0.4 of it, and some lie between.", "The hybrid's gaps of these glasses can miss those of real films by about 2 eV either way. Silica's is 9.9 eV against a measured 8.9 (Afanas'ev and Stesmans, 2000)."], "percent_of_stacks_with_a_gap": 60.0, "channel_gap_ev": 0.881, "values": {"electron_barrier_ev": 2.445, "hole_barrier_ev": 4.303, "insulator_gap_ev": 7.628, "density_g_cm3": 2.727, "optical_permittivity": 2.516}, "standard_errors_of_sampling": {"electron_barrier_ev": 0.189, "hole_barrier_ev": 0.225, "insulator_gap_ev": 0.131, "density_g_cm3": 0.064, "optical_permittivity": 0.04}, "standard_deviation_between_stacks_ev": 0.589, "with_the_glass_edges_from": {"r2scan": {"electron_barrier_ev": 1.505, "hole_barrier_ev": 2.212}, "hse06": {"electron_barrier_ev": 1.743, "hole_barrier_ev": 3.084}, "dielectric_dependent_pbe0_at_rest": {"electron_barrier_ev": 2.6, "hole_barrier_ev": 4.446}}, "tests_of_the_structures": {"stacks": {"calculated": 10, "passed": 10}, "cells_of_the_glass": {"calculated": 6, "passed": 6}}, "definitions": "The barrier for holes is the channel's valence edge less the insulator's, and that for electrons is the insulator's conduction edge less the channel's. By our own rule, the glass's valence edge passes over one filled level for every 20 anions, which in oxides usually puts it 0.2 to 0.7 eV under the highest, and with nitrogen can put it further. Its conduction edge passes over up to as many empty levels that are spread over fewer than ten atoms.", "run_times": ["r²SCAN and HSE06 on the channel's crystal in our DFT code (8 atoms): 40 s on 16 vCPUs (AMD EPYC).", "melt and quench of the insulator on the channel with PET-MAD, 10 runs (247 atoms): 644 to 1,574 s each on 16 vCPUs (AMD EPYC, Intel Xeon).", "r²SCAN relaxation of the stack in our DFT code, 10 runs (247 atoms): 149 to 341 s each on 16 vCPUs (AMD EPYC, Intel Xeon).", "melt, quench and vibrations of the glass with PET-MAD, on its energy's gradient, 6 runs (117 atoms): 5,749 to 5,872 s each on 4 vCPUs (AMD EPYC).", "r²SCAN relaxation of the glass in our DFT code, 6 runs (117 atoms): 71 to 146 s each on 16 vCPUs (AMD EPYC).", "levels of the glass in our DFT code, once with HSE06 and twice with dielectric-dependent PBE0, 6 runs (117 atoms): 137 to 496 s each on 16 vCPUs (AMD EPYC, Intel Xeon)."]}